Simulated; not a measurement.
{"title": "Selective deposition: Mo(CO)₆ [hexacarbonylmolybdenum] on a layer of the inhibitor Hacac [acetylacetone (enol)] on amorphous Si₃N₄ with 4.3 NH₂ and 4.3 NH per nm²", "layer": {"each_molecule_binds_by": "Hacac + NH₂* → C₅H₇O₂* + NH₃", "molecules_in_the_full_cell": 4, "molecules_per_nm2": 3.4, "note": "The layer is taken as given here, whether or not it would form and last at a process's temperature."}, "notation": "A star marks what is bound to the surface, and an inhibitor's group is written as its formula in square brackets.", "series": [{"series": "Selective deposition: Mo(CO)₆ [hexacarbonylmolybdenum] on a layer of Hacac [acetylacetone (enol)] on each surface", "what_changes": "the surface"}, {"series": "Selective deposition: each precursor on a layer of Hacac [acetylacetone (enol)] on amorphous Si₃N₄ with 4.3 NH₂ and 4.3 NH per nm²", "what_changes": "the precursor"}, {"series": "Selective deposition: Mo(CO)₆ [hexacarbonylmolybdenum] on a layer of each inhibitor on amorphous Si₃N₄ with 4.3 NH₂ and 4.3 NH per nm²", "what_changes": "the inhibitor"}], "method": {"slab": "The slab was cut from a glass that learned NEP potentials quenched from the melt, and that r²SCAN+rVV10 relaxed to zero stress. Its lower part is held, and the cut bonds there are capped with H. The learned PET-MAD-S 1.6 annealed both the glass and the slab's top, and r²SCAN+rVV10 then chose among several forms. Learned potentials proposed the layer's packing. For this record DFT relaxed all but the 39 held atoms of the slab's 149 (Si₃₁C₂₀H₄₈N₄₂O₈), in a periodic cell of 10.73 by 10.87 Å at 87° (1.16 nm²) that is 32.5 Å high. Those atoms and that height are the full layer's.", "dft": "Plane-wave PAW DFT, with a cutoff of 540 eV (around which the plane waves fade out), the Γ point alone, Gaussian smearing of 0.01 eV and a dipole correction. Each gas is one molecule in a box, at the same cutoff. Structures were converged on r²SCAN+rVV10's own forces, to 0.05 eV/Å, or at worst 0.1, unless a doubt says otherwise, by our optimiser, in which a learned potential only chooses the next point. Each energy is then a single point with a search for lower electronic states, magnetic ones included. The values in HSE06-D3(BJ), optB88-vdW, rev-vdW-DF2 and ωB97M-V are such single points on r²SCAN+rVV10's structures, and not those methods' own minima or saddles.", "search": "The structures were proposed by the potential PET-MAD (PET-MAD-S 1.6, learned from r²SCAN without spin), with D3(BJ) added. For binding, the whole precursor was dropped on the layer from up to 32 starts, and the lowest were briefly annealed with the layer. A reaction's own start counts as bound too, unless the potential's way in to it has a hump that would hinder it. A lower start behind such a hump is noted, or listed as a reaction if it binds by over 1.8 eV. Each search's energies count from the lowest, in DFT, of a few forms of the layer alone, among them any lower one that it had itself made. These reactions were searched, unless a note says otherwise: the sort that is fastest on the clean face and up to two others, at the roomiest places that the layer leaves, and the likeliest of a few sorts of attack on the inhibitor. For each, the precursor was lowered into the layer from up to 32 starts, held with its bonds half made, and annealed. The lowest structures were climbed to saddles, or scanned along those bonds. Where the top was low, the precursor was also drawn back out by stages, to look for a higher point on its way in. DFT then converged the best path's top and its products, but didn't follow the path between them. A saddle has a negative curvature in DFT along the reacting bonds, and may have soft unstable motions besides. Where none was reached, the top is a structure that springs held, without the springs' energy, which can lie above or below the true saddle. Where the way in has a top too, the values are for the one whose free energy at 500 K is estimated to be higher, and each rate takes whichever is higher by its own method and temperature. A second learned potential also annealed some of the best structures, and its structure is used where DFT found that clearly lower. A lower pose or path, or another reaction altogether, may exist.", "warnings": "The optimiser's points go through the program's interface for dynamics, which can warn of a trajectory's energy whenever the search jumps to an unrelated structure. A real change of electronic state at a given structure shows against its single point, and is then listed as a doubt.", "states": "All of these are r²SCAN+rVV10's, unless a key names another method. An atom's number is its place in the cell, and a bonded neighbour is any atom within about 1.3 times the sum of the covalent radii, which at a saddle can be a mere contact. Energies count from the surface before the step, with any arriving gas far away. A slab's gap and edges are those of the whole thin slab at its k-points, surface states and underside included, so they aren't the material's own. The dipole is the whole cell's, and is positive where its positive end is on top. The room above a site is the mean distance to the inhibitors' nearest heavy atom from points 1.5, 3 and 4.5 Å above it, each counted up to 6 Å. Positions are those of the precursor and the atoms that hold it, with the vacuum along +z.", "rates": "Rates are by transition-state theory, from each named method's energies on r²SCAN+rVV10's structures, with a value for each temperature. The spread is the range of the methods' logarithms. rev-vdW-DF2 and optB88-vdW are close kin, so their agreement shows little. Gases are ideal, with their translation, rigid rotation, symmetry number and spin. Calculated vibrations are r²SCAN+rVV10's harmonic ones, of the whole molecule and of the surface's light atoms that it engages. A small imaginary one counts as real, and any under 50 cm⁻¹ is raised to that. Estimated vibrations come from a rule of ours, which turns a gas's rigid motions into soft vibrations and is fitted to calculated ones, so their prefactors are only typical ones. On 919 calculated states, most of them outside that fit, it misses the free energy's thermal part by 12% on average (about 13-fold in a rate at 280 °C), and by far more with bulky ligands, so it's shifted to match a like calculated state where there is one. For a bulky precursor that is bonded or reacting on an insulator's layer, that shift instead comes from fits of ours to how tightly its structure is held, made on about 4,000 calculated states. With each face left out in turn, they miss those states' thermal part by 5% on average (about threefold in a rate at 250 °C). They're less sure in the most crowded states, and at a top that is no saddle. Every site is taken to cover 0.2 nm², to match the calculated one, to ignore its neighbours and to trap each molecule that strikes it while it's empty. Desorption follows from that by detailed balance. “At once” marks a constant over kT/h, about 10¹³ s⁻¹, where this theory fails and no spread is given. A reaction's rate is how fast an unreacted site is converted for good, if that were its only reaction. A product can fall back until its by-product leaves, or until a further step uses it up, which is assumed to take a second. Only the time that a site spends unreacted is counted, so a rate can exceed that step's. The rate includes the wait for a molecule, so it can't exceed the collisions, and methods that all reach that limit may still differ on the barrier. Tunnelling, other conformers and a weakly bound molecule's free gliding are left out, so the spread isn't the whole error. These are single steps on an ideal face, and not rates of growth."}, "known_errors": ["This method's transition states missed our check against measurements: r²SCAN+rVV10 put 18 of 19, mostly of small molecules on silicon and metals, lower against the gas than experiments do, and was off by 0.38 eV on average (76% of their mean size, or 3.7 decades in a rate at 250 °C), and rev-vdW-DF2 by 0.30 eV (59%). A second check judged r²SCAN+rVV10's mean errors by pass marks that we fixed beforehand. Its measurements are mostly of small molecules, and its desorptions mostly of weakly bound ones, near 200 K. The 55 free-energy barriers to desorption from metals were 22% off, mostly too high, which passes, but is no better than guessing one value for all (rev-vdW-DF2 was 30% off, mostly too low, and misses). Without Au and Ag r²SCAN+rVV10's error is 32%, which would miss. The 31 on bare oxides and graphite were 18% off, which passes (rev-vdW-DF2 was 29% off, and misses). The 20 prefactors of desorption were 1.5 decades off, mostly too high, which only just passes, but is no better than guessing one value for all. The 16 free-energy barriers to a first reaction on metals were 26% off, mostly too low, which misses (rev-vdW-DF2 was 26% off, mostly too low, and misses). The 14 free-energy barriers to a layer's decomposition on metals were 51% off, mostly too high, which misses, and is no better than guessing one value for all (rev-vdW-DF2 was 50% off, and misses). The worst was four times too high, in a perfect layer that left its fragments no free site, and 3 more layers gave no value. The 10 chances that a precursor reacts at a collision were 4.2 decades off, too high in 8, which misses, and is no better than guessing one value for all (rev-vdW-DF2 was 4.0 decades off, too high in 8, and misses). About half of those references are our estimates from the dose that saturates a face, whereas the calculation is for its best site. The 12 chances that H₂ or CH₄ reacts at a collision with a metal were 1.6 decades off, too high in 12, which passes (rev-vdW-DF2 was 1.0 decades off, too high in 10, and passes). The 43 full layers' densities were 27% off, which misses. On metals the outcome was right for 42 of 43 molecules that react on heating, and 18 of 27 that leave whole, which misses. Another 5 of its slowest cases hadn't ended. No rate was checked for a precursor of Mo, Ru or Hf, on a native oxide, or for any precursor on a layer.", "The layer is one packing in a small periodic cell, on an ideal slab, and a missing molecule repeats in every cell. A real layer has a range of gaps, and boundaries and dirt, and can spread aside to make room. A co-reactant can also change it, as by hydrolysing a silane's remaining ligands. So these numbers don't say whether a real film grows. No barrier in a layer has been checked against a measurement.", "Forty cases on layers were searched again, from another seed and with twice the effort. In r²SCAN+rVV10, 76 bound states moved by 0.06 eV on average (5% of the binding), and three were lower by 0.2 to 0.9 eV. 126 reactions' tops moved by 0.15 eV (13% of their mean distance from the gas's level): 12 were lower by 0.2 to 1.3 eV, and 14 higher by 0.2 to 1.0. So the fastest rate at 250 °C moved over a hundredfold on 17 of 75 faces. Both searches share their potentials and their rules for sites, and can miss the same path.", "Outside the rates, energies are electronic ones, extrapolated to no smearing, with no zero-point, thermal or entropy terms and no spin–orbit coupling. They hold for this slab and coverage, and the slab's size wasn't varied for this case.", "These are calculated steps on ideal slabs, and no forecast of whether or where a film grows, even where the methods agree. A rule that we built on such steps called 22 of 50 published cases of selective deposition rightly (44%), where always saying “no selectivity” gets 25.", "The Si₃N₄ slab isn't in its lowest form. The values here count from the slab as it was prepared, unless they say otherwise."], "doubts": ["This is one patch of 1.2 nm² of one glass, whose sites differ from each other and from other patches'. Its top has tetrahedra that share an edge, which may be unusually reactive."], "on_the_full_layer": {"the_layer_alone": {"room_above_the_roomiest_site_Å": 2.3, "gap_eV": {"r²SCAN+rVV10": 2.79, "HSE06-D3(BJ)": 3.81}, "band_edges_from_the_vacuum_eV": {"r²SCAN+rVV10": {"highest_filled": -5.1, "lowest_empty": -2.31}, "HSE06-D3(BJ)": {"highest_filled": -5.69, "lowest_empty": -1.87}}, "dipole_e_Å": 0.11}, "binding": {"value": {"quantity": "adsorption energy of the whole precursor, which is negative where it binds", "eV": {"r²SCAN+rVV10": -0.51, "HSE06-D3(BJ)": -0.5, "optB88-vdW": -0.62, "rev-vdW-DF2": -0.42, "ωB97M-V": -0.54}, "agreement": "The slab's 5 methods with dispersion agree on the sign, and span 0.20 eV, or 39% of r²SCAN+rVV10's value."}, "held_by": "no bond or hydrogen bond, going by distances", "shortest_distances_Å": {"its O to an inhibitor's H": 2.51}, "height_of_its_Mo_above_the_undisturbed_layer's_highest_heavy_atom_Å": 3.0, "bader_charge_of_the_bound_molecule_e": -0.02}, "reactions": [{"sort": "loss of its CO to the gas", "equation": "Mo(CO)₆ → Mo(CO)₅* + CO"}, {"sort": "a reaction in which the face's Si–N bond parts", "equation": "Mo(CO)₆ → MoC₆O₆(NH₂)*, with what it took from the face in brackets"}, {"sort": "an attack at a lone pair of the inhibitor's O", "equation": "[C₅H₇O₂]* + Mo(CO)₆ → [C₅H₇O₂]Mo(CO)₅* + CO", "outcome": "DFT converged a saddle, which in the learned potential leads from the whole precursor to the products. On the way in between the inhibitors, the potential found no hump that lay above both its own top of the reaction and a level 1.1 eV under the gas.", "doubts": ["Its by-product was started where a simple model of dispersion holds it well, so it may bind more strongly elsewhere on the surface."], "values": [{"quantity": "energy of the saddle, from the layer and the gas apart", "eV": {"r²SCAN+rVV10": 0.65, "HSE06-D3(BJ)": 0.68, "optB88-vdW": 0.49, "rev-vdW-DF2": 0.75, "ωB97M-V": 0.66}, "agreement": "The slab's 5 methods with dispersion agree on the sign, and span 0.26 eV, or 40% of r²SCAN+rVV10's value."}, {"quantity": "barrier, from the bound precursor to the saddle", "eV": {"r²SCAN+rVV10": 1.16, "HSE06-D3(BJ)": 1.19, "optB88-vdW": 1.11, "rev-vdW-DF2": 1.17, "ωB97M-V": 1.2}, "agreement": "The slab's 5 methods with dispersion span 0.09 eV, or 8% of r²SCAN+rVV10's value."}, {"quantity": "reaction energy with all the products on the surface, from the layer and the gas apart", "eV": {"r²SCAN+rVV10": 0.17, "HSE06-D3(BJ)": 0.18, "optB88-vdW": -0.03, "rev-vdW-DF2": 0.26, "ωB97M-V": 0.14}, "agreement": "The slab's 5 methods with dispersion lie on both sides of zero, and span 0.29 eV, or 171% of r²SCAN+rVV10's value."}, {"quantity": "reaction energy with its last product in the gas, from the layer and the gas apart", "eV": {"r²SCAN+rVV10": 0.29, "HSE06-D3(BJ)": 0.27, "optB88-vdW": 0.18, "rev-vdW-DF2": 0.35, "ωB97M-V": 0.29}, "agreement": "The slab's 5 methods with dispersion agree on the sign, and span 0.17 eV, or 59% of r²SCAN+rVV10's value."}], "states": [{"state": "the reaction's top", "energy_eV": 0.65, "lengths_Å": {"Mo150–O110": 2.73, "Mo150–C151": 2.81}, "height_of_its_Mo_above_the_undisturbed_layer's_highest_heavy_atom_Å": 1.9, "bonded_neighbours_Å": {"O110": "C109 1.25", "Mo150": "C161 1.93, C155 2.03, C153 2.05, C159 2.05, C157 2.06", "C151": "O152 1.13"}, "bader_charges_e": {"O110": -1.21, "Mo150": 1.46, "C151": 1.16}, "gap_eV": {"r²SCAN+rVV10": 2.55, "HSE06-D3(BJ)": 3.28}, "dipole_e_Å": -0.48}, {"state": "the products on the surface", "energy_eV": 0.17, "lengths_Å": {"Mo150–O110": 2.24, "Mo150–C151": 6.51}, "height_of_its_Mo_above_the_undisturbed_layer's_highest_heavy_atom_Å": 1.5, "bonded_neighbours_Å": {"O110": "C109 1.25, Mo150 2.24", "Mo150": "C161 1.97, C155 2.02, C153 2.04, C159 2.04, C157 2.06, O110 2.24", "C151": "O152 1.13"}, "bader_charges_e": {"O110": -1.23, "Mo150": 1.51, "C151": 1.2}, "gap_eV": {"r²SCAN+rVV10": 2.49, "HSE06-D3(BJ)": 3.25}, "dipole_e_Å": -0.57}, {"state": "the surface without what leaves", "energy_eV": 0.29, "lengths_Å": {"Mo150–O110": 2.22}, "height_of_its_Mo_above_the_undisturbed_layer's_highest_heavy_atom_Å": 2.0, "bonded_neighbours_Å": {"O110": "C109 1.25, Mo150 2.22", "Mo150": "C161 1.97, C155 2.03, C153 2.04, C159 2.04, C157 2.05, O110 2.22"}, "bader_charges_e": {"O110": -1.24, "Mo150": 1.5}, "gap_eV": {"r²SCAN+rVV10": 2.34, "HSE06-D3(BJ)": 3.12}, "dipole_e_Å": -0.83}], "positions_Å": {"the reaction's top": "C109 -0.74 0.53 17.03; O110 -1.27 0.21 18.12; Mo150 -0.07 -1.42 19.95; C151 -0.44 1.34 20.27; O152 -1.20 2.15 20.49; C153 1.89 -0.83 20.07; O154 3.00 -0.54 20.11; C155 0.24 -2.16 18.08; O156 0.37 -2.68 17.06; C157 -0.39 -0.99 21.94; O158 -0.54 -0.88 23.07; C159 -2.01 -2.03 19.72; O160 -3.07 -2.42 19.52; C161 0.44 -3.17 20.61; O162 0.76 -4.21 21.00"}}], "rates": {"celsius": [150, 250, 350], "gas_pressure_Pa": 10, "log10_collisions_with_a_site_per_second": [4.2, 4.2, 4.1], "the_whole_molecule": {"vibrations": "estimated", "entropy_of_adsorption_J_per_mol_K_at_250_C_and_1_bar": -162, "desorption": {"log10_prefactor_per_second_at_250_C": 16.4, "arrhenius_activation_energy_eV_at_250_C": {"r²SCAN+rVV10": 0.4, "optB88-vdW": 0.51, "HSE06-D3(BJ)": 0.39, "ωB97M-V": 0.42}, "log10_rate_constant_per_second": {"r²SCAN+rVV10": [11.6, 12.6, "at once"], "rev-vdW-DF2": [12.7, "at once", "at once"], "optB88-vdW": [10.3, 11.5, 12.3], "HSE06-D3(BJ)": [11.7, 12.7, "at once"], "ωB97M-V": [11.4, 12.4, 13.0], "spread": [2.4, null, null]}}, "log10_share_of_sites_taken_if_it_did_not_react": {"r²SCAN+rVV10": [-7.4, -8.4, -9.0], "rev-vdW-DF2": [-8.5, -9.3, -9.8], "optB88-vdW": [-6.1, -7.4, -8.2], "HSE06-D3(BJ)": [-7.5, -8.5, -9.1], "ωB97M-V": [-7.2, -8.2, -8.9], "spread": [2.4, 1.9, 1.6]}}, "reactions": [{"equation": "Mo(CO)₆ → Mo(CO)₅* + CO"}, {"equation": "Mo(CO)₆ → MoC₆O₆(NH₂)*, with what it took from the face in brackets"}, {"equation": "[C₅H₇O₂]* + Mo(CO)₆ → [C₅H₇O₂]Mo(CO)₅* + CO, where the inhibitor's group is in square brackets", "vibrations": "calculated and estimated", "over_its_transition_state_from_the_bound_molecule": {"log10_prefactor_per_second_at_250_C": 13.2, "arrhenius_activation_energy_eV_at_250_C": {"r²SCAN+rVV10": 1.14, "rev-vdW-DF2": 1.15, "optB88-vdW": 1.09, "HSE06-D3(BJ)": 1.16, "ωB97M-V": 1.18}, "log10_rate_constant_per_second": {"r²SCAN+rVV10": [-0.4, 2.2, 3.9], "rev-vdW-DF2": [-0.6, 2.1, 3.8], "optB88-vdW": [0.2, 2.7, 4.4], "HSE06-D3(BJ)": [-0.7, 1.9, 3.7], "ωB97M-V": [-0.8, 1.8, 3.6], "spread": [1.0, 0.9, 0.8]}}, "log10_reverse_rate_constant_per_second": {"r²SCAN+rVV10": [7.2, 8.2, 9.0], "rev-vdW-DF2": [7.1, 8.2, 8.9], "optB88-vdW": [6.7, 7.9, 8.6], "HSE06-D3(BJ)": [7.0, 8.1, 8.8], "ωB97M-V": [6.7, 7.9, 8.7], "spread": [0.5, 0.3, 0.4]}, "desorption_of_its_by_product": "at once", "log10_chance_that_a_colliding_molecule_reacts_before_it_leaves": {"r²SCAN+rVV10": [-12.1, -10.4, -9.2], "rev-vdW-DF2": [-13.3, -11.4, -10.1], "optB88-vdW": [-10.1, -8.8, -7.9], "HSE06-D3(BJ)": [-12.5, -10.7, -9.5], "ωB97M-V": [-12.2, -10.5, -9.3], "spread": [3.2, 2.6, 2.2]}, "log10_rate_per_site_per_second_if_it_were_the_only_reaction": {"r²SCAN+rVV10": [-7.9, -6.3, -5.1], "rev-vdW-DF2": [-9.1, -7.2, -5.9], "optB88-vdW": [-5.9, -4.7, -3.8], "HSE06-D3(BJ)": [-8.3, -6.6, -5.4], "ωB97M-V": [-8.0, -6.4, -5.2], "spread": [3.2, 2.5, 2.1]}}]}}, "on_the_layer_with_one_molecule_missing": {"the_layer_alone": {"room_above_the_roomiest_site_Å": 3.8, "gap_eV": {"r²SCAN+rVV10": 2.86, "HSE06-D3(BJ)": 3.88}, "band_edges_from_the_vacuum_eV": {"r²SCAN+rVV10": {"highest_filled": -5.27, "lowest_empty": -2.4}, "HSE06-D3(BJ)": {"highest_filled": -5.87, "lowest_empty": -1.99}}, "dipole_e_Å": 0.0}, "binding": {"value": {"quantity": "adsorption energy of the whole precursor, which is negative where it binds", "eV": {"r²SCAN+rVV10": -0.65, "HSE06-D3(BJ)": -0.62, "optB88-vdW": -0.88, "rev-vdW-DF2": -0.55, "ωB97M-V": -0.72}, "agreement": "The slab's 5 methods with dispersion agree on the sign, and span 0.33 eV, or 51% of r²SCAN+rVV10's value."}, "held_by": "hydrogen bonding of its O to the face's H", "shortest_distances_Å": {"its O to the face's H": 2.28}, "height_of_its_Mo_above_the_undisturbed_layer's_highest_heavy_atom_Å": 0.7, "bader_charge_of_the_bound_molecule_e": -0.04}, "reactions": [{"sort": "loss of its CO to the gas", "equation": "Mo(CO)₆ → Mo(CO)₅* + CO"}, {"sort": "a reaction in which the face's Si–N bond parts", "equation": "Mo(CO)₆ → MoC₆O₆(NH₂)*, with what it took from the face in brackets", "outcome": "DFT converged a saddle. On the way in between the inhibitors, the potential found no hump that lay above both its own top of the reaction and a level 1.1 eV under the gas.", "doubts": ["Some of these results are doubtful; see the notes after them."], "values": [{"quantity": "energy of the saddle, from the layer and the gas apart", "eV": {"r²SCAN+rVV10": 1.0, "HSE06-D3(BJ)": 1.12, "optB88-vdW": 0.81, "rev-vdW-DF2": 1.09, "ωB97M-V": 1.17}, "agreement": "The slab's 5 methods with dispersion agree on the sign, and span 0.36 eV, or 36% of r²SCAN+rVV10's value."}, {"quantity": "barrier, from the bound precursor to the saddle", "eV": {"r²SCAN+rVV10": 1.64, "HSE06-D3(BJ)": 1.74, "optB88-vdW": 1.7, "rev-vdW-DF2": 1.64, "ωB97M-V": 1.89}, "agreement": "The slab's 5 methods with dispersion span 0.25 eV, or 15% of r²SCAN+rVV10's value."}, {"quantity": "that top less the same reaction's on the clean face, each from its own reactants apart, in its own cell and at its own best site, which needn't be the same one", "eV": {"r²SCAN+rVV10": 0.0, "HSE06-D3(BJ)": 0.24, "optB88-vdW": -0.09, "rev-vdW-DF2": 0.06, "ωB97M-V": 0.0}, "agreement": "The slab's 5 methods with dispersion disagree on the sign, and span 0.33 eV."}, {"quantity": "reaction energy with all the products on the surface, from the layer and the gas apart", "eV": {"r²SCAN+rVV10": 0.11, "HSE06-D3(BJ)": 0.23, "optB88-vdW": 0.0, "rev-vdW-DF2": 0.34, "ωB97M-V": 0.16}, "agreement": "The slab's 5 methods with dispersion span 0.34 eV, or 309% of r²SCAN+rVV10's value."}], "states": [{"state": "the reaction's top", "energy_eV": 1.0, "lengths_Å": {"O143–Si62": 1.76, "C142–N94": 1.32, "Si62–N94": 2.34}, "height_of_its_Mo_above_the_undisturbed_layer's_highest_heavy_atom_Å": -0.3, "other_changes_among_the_surface's_own_bonds": "N91–H96 formed, and N94–H96 parted", "bonded_neighbours_Å": {"Si62": "N68 1.71, N56 1.82, N48 2.00, N94 2.34, O143 1.76", "N94": "H95 1.02, C142 1.32, Si62 2.34", "C142": "N94 1.32, O143 1.34, Mo139 2.30", "O143": "C142 1.34, Si62 1.76"}, "bader_charges_e": {"Si62": 3.07, "N94": -1.39, "C142": 0.96, "O143": -1.4}, "gap_eV": {"r²SCAN+rVV10": 2.69, "HSE06-D3(BJ)": 3.44}, "dipole_e_Å": -0.78}, {"state": "the products on the surface", "energy_eV": 0.11, "lengths_Å": {"O143–Si62": 1.66, "C142–N94": 1.32, "Si62–N94": 3.6}, "height_of_its_Mo_above_the_undisturbed_layer's_highest_heavy_atom_Å": -0.5, "bonded_neighbours_Å": {"Si62": "O143 1.66, N68 1.70, N56 1.80, N48 1.83", "N94": "H95 1.01, H96 1.01, C142 1.32", "C142": "N94 1.32, O143 1.33, Mo139 2.25", "O143": "C142 1.33, Si62 1.66"}, "bader_charges_e": {"Si62": 3.21, "N94": -1.27, "C142": 1.07, "O143": -1.48}, "gap_eV": {"r²SCAN+rVV10": 2.86, "HSE06-D3(BJ)": 3.58}, "dipole_e_Å": -0.66}], "notes_on_the_results": {"doubts": ["Its saddle wasn't followed down to the reactants and the products."]}}, {"sort": "an attack at a lone pair of the inhibitor's O", "equation": "[C₅H₇O₂]* + Mo(CO)₆ → [C₅H₇O₂]Mo(CO)₅* + CO", "outcome": "DFT converged a saddle. On the way in between the inhibitors, the potential found no hump that lay above both its own top of the reaction and a level 1.1 eV under the gas.", "doubts": ["Some of these results are doubtful; see the notes after them."], "values": [{"quantity": "energy of the saddle, from the layer and the gas apart", "eV": {"r²SCAN+rVV10": 0.59, "HSE06-D3(BJ)": 0.74, "optB88-vdW": 0.35, "rev-vdW-DF2": 0.69, "ωB97M-V": 0.64}, "agreement": "The slab's 5 methods with dispersion agree on the sign, and span 0.39 eV, or 66% of r²SCAN+rVV10's value."}, {"quantity": "barrier, from the bound precursor to the saddle", "eV": {"r²SCAN+rVV10": 1.24, "HSE06-D3(BJ)": 1.36, "optB88-vdW": 1.24, "rev-vdW-DF2": 1.24, "ωB97M-V": 1.36}, "agreement": "The slab's 5 methods with dispersion span 0.12 eV, or 10% of r²SCAN+rVV10's value."}, {"quantity": "reaction energy with all the products on the surface, from the layer and the gas apart", "eV": {"r²SCAN+rVV10": -0.08, "HSE06-D3(BJ)": -0.01, "optB88-vdW": -0.35, "rev-vdW-DF2": 0.01, "ωB97M-V": -0.14}, "agreement": "The slab's 5 methods with dispersion lie on both sides of zero, and span 0.36 eV, about a value near zero."}, {"quantity": "reaction energy with its last product in the gas, from the layer and the gas apart", "eV": {"r²SCAN+rVV10": 0.08, "HSE06-D3(BJ)": 0.16, "optB88-vdW": -0.14, "rev-vdW-DF2": 0.14, "ωB97M-V": 0.02}, "agreement": "The slab's 5 methods with dispersion disagree on the sign, and span 0.30 eV, about a value near zero."}], "states": [{"state": "the reaction's top", "energy_eV": 0.59, "lengths_Å": {"Mo139–O113": 2.65, "Mo139–C140": 2.65}, "height_of_its_Mo_above_the_undisturbed_layer's_highest_heavy_atom_Å": 0.7, "bonded_neighbours_Å": {"O113": "C112 1.24", "Mo139": "C150 1.93, C146 2.03, C142 2.03, C148 2.07, C144 2.07, C140 2.65", "C140": "O141 1.13, Mo139 2.65"}, "bader_charges_e": {"O113": -1.21, "Mo139": 1.5, "C140": 1.12}, "gap_eV": {"r²SCAN+rVV10": 2.4, "HSE06-D3(BJ)": 3.14}, "dipole_e_Å": -0.25}, {"state": "the products on the surface", "energy_eV": -0.08, "lengths_Å": {"Mo139–O113": 2.22, "Mo139–C140": 4.66}, "height_of_its_Mo_above_the_undisturbed_layer's_highest_heavy_atom_Å": 0.7, "bonded_neighbours_Å": {"O113": "C112 1.25, Mo139 2.22", "Mo139": "C150 1.96, C142 2.01, C146 2.05, C144 2.05, C148 2.08, O113 2.22", "C140": "O141 1.13"}, "bader_charges_e": {"O113": -1.23, "Mo139": 1.52, "C140": 1.21}, "gap_eV": {"r²SCAN+rVV10": 2.79, "HSE06-D3(BJ)": 3.62}, "dipole_e_Å": -0.28}, {"state": "the surface without what leaves", "energy_eV": 0.08, "lengths_Å": {"Mo139–O113": 2.22}, "height_of_its_Mo_above_the_undisturbed_layer's_highest_heavy_atom_Å": 0.7, "bonded_neighbours_Å": {"O113": "C112 1.25, Mo139 2.22", "Mo139": "C150 1.96, C142 2.01, C146 2.05, C144 2.05, C148 2.08, O113 2.22"}, "bader_charges_e": {"O113": -1.23, "Mo139": 1.52}, "gap_eV": {"r²SCAN+rVV10": 2.8, "HSE06-D3(BJ)": 3.59}, "dipole_e_Å": -0.29}], "positions_Å": {"the reaction's top": "C112 -0.98 1.17 17.05; O113 -1.63 1.49 18.06; Mo139 -4.26 1.79 18.27; C140 -3.18 -0.59 18.75; O141 -3.01 -1.43 19.49; C142 -4.90 0.79 16.62; O143 -5.20 0.20 15.68; C144 -3.62 3.36 17.09; O145 -3.55 4.34 16.50; C146 -5.49 0.69 19.46; O147 -6.33 0.21 20.08; C148 -3.42 2.72 19.92; O149 -2.95 3.26 20.81; C150 -5.79 2.95 18.35; O151 -6.70 3.67 18.41"}, "notes_on_the_results": {"doubts": ["Its saddle wasn't followed down to the reactants and the products."]}}], "rates": {"celsius": [150, 250, 350], "gas_pressure_Pa": 10, "log10_collisions_with_a_site_per_second": [4.2, 4.2, 4.1], "the_whole_molecule": {"vibrations": "estimated", "entropy_of_adsorption_J_per_mol_K_at_250_C_and_1_bar": -162, "desorption": {"log10_prefactor_per_second_at_250_C": 16.4, "arrhenius_activation_energy_eV_at_250_C": {"r²SCAN+rVV10": 0.53, "rev-vdW-DF2": 0.43, "optB88-vdW": 0.77, "HSE06-D3(BJ)": 0.5, "ωB97M-V": 0.61}, "log10_rate_constant_per_second": {"r²SCAN+rVV10": [10.0, 11.3, 12.1], "rev-vdW-DF2": [11.2, 12.3, 12.9], "optB88-vdW": [7.2, 9.0, 10.2], "HSE06-D3(BJ)": [10.4, 11.6, 12.3], "ωB97M-V": [9.2, 10.6, 11.5], "spread": [4.0, 3.3, 2.7]}}, "log10_share_of_sites_taken_if_it_did_not_react": {"r²SCAN+rVV10": [-5.8, -7.1, -8.0], "rev-vdW-DF2": [-7.0, -8.1, -8.8], "optB88-vdW": [-3.0, -4.8, -6.1], "HSE06-D3(BJ)": [-6.2, -7.4, -8.2], "ωB97M-V": [-5.0, -6.4, -7.4], "spread": [4.0, 3.3, 2.7]}}, "reactions": [{"equation": "Mo(CO)₆ → Mo(CO)₅* + CO"}, {"equation": "Mo(CO)₆ → MoC₆O₆(NH₂)*, with what it took from the face in brackets", "note": "By r²SCAN+rVV10 at 150 °C its product mostly falls back, so its rate rests on the assumed further step, and would be higher if that is quicker.", "vibrations": "estimated", "over_its_transition_state_from_the_bound_molecule": {"log10_prefactor_per_second_at_250_C": 11.0, "log10_rate_constant_per_second": {"r²SCAN+rVV10": [-8.5, -4.8, -2.2], "rev-vdW-DF2": [-8.4, -4.7, -2.2], "optB88-vdW": [-9.1, -5.3, -2.6], "HSE06-D3(BJ)": [-9.6, -5.6, -3.0], "ωB97M-V": [-11.4, -7.1, -4.2], "spread": [3.0, 2.4, 2.0]}}, "log10_rate_per_site_per_second_if_it_were_the_only_reaction": {"r²SCAN+rVV10": [-16.7, -16.2, -15.9], "rev-vdW-DF2": [-19.5, -18.5, -17.8], "optB88-vdW": [-15.4, -15.2, -15.0], "HSE06-D3(BJ)": [-18.1, -17.4, -16.9], "ωB97M-V": [-17.4, -16.7, -16.3], "spread": [4.1, 3.3, 2.8]}}, {"equation": "[C₅H₇O₂]* + Mo(CO)₆ → [C₅H₇O₂]Mo(CO)₅* + CO, where the inhibitor's group is in square brackets", "vibrations": "calculated and estimated", "over_its_transition_state_from_the_bound_molecule": {"log10_prefactor_per_second_at_250_C": 12.5, "arrhenius_activation_energy_eV_at_250_C": {"r²SCAN+rVV10": 1.22, "rev-vdW-DF2": 1.22, "optB88-vdW": 1.22, "HSE06-D3(BJ)": 1.34, "ωB97M-V": 1.34}, "log10_rate_constant_per_second": {"r²SCAN+rVV10": [-2.0, 0.8, 2.7], "rev-vdW-DF2": [-2.0, 0.8, 2.7], "optB88-vdW": [-2.0, 0.8, 2.7], "HSE06-D3(BJ)": [-3.4, -0.4, 1.7], "ωB97M-V": [-3.4, -0.4, 1.7], "spread": [1.4, 1.2, 1.0]}}, "log10_reverse_rate_constant_per_second": {"r²SCAN+rVV10": [4.4, 5.9, 6.9], "rev-vdW-DF2": [4.2, 5.7, 6.8], "optB88-vdW": [4.0, 5.6, 6.7], "HSE06-D3(BJ)": [3.5, 5.1, 6.3], "ωB97M-V": [3.1, 4.9, 6.0], "spread": [1.3, 1.0, 0.9]}, "desorption_of_its_by_product": "at once", "log10_chance_that_a_colliding_molecule_reacts_before_it_leaves": {"r²SCAN+rVV10": [-12.0, -10.5, -9.4], "rev-vdW-DF2": [-13.2, -11.5, -10.2], "optB88-vdW": [-9.2, -8.2, -7.5], "HSE06-D3(BJ)": [-13.8, -12.0, -10.6], "ωB97M-V": [-12.6, -10.9, -9.8], "spread": [4.6, 3.8, 3.1]}, "log10_rate_per_site_per_second_if_it_were_the_only_reaction": {"r²SCAN+rVV10": [-7.8, -6.3, -5.3], "rev-vdW-DF2": [-9.0, -7.3, -6.1], "optB88-vdW": [-5.0, -4.0, -3.4], "HSE06-D3(BJ)": [-9.6, -7.8, -6.5], "ωB97M-V": [-8.4, -6.8, -5.7], "spread": [4.6, 3.8, 3.1]}}]}}, "run_times": ["annealing of the layer with the learned potential PET-MAD and D3(BJ), 2 runs (138 to 149 atoms): 452 to 806 s each on 16 vCPUs (AMD EPYC).", "search for the precursor's poses on the layer with the learned potential PET-MAD and D3(BJ), 2 runs (151 to 162 atoms): 999 to 1,265 s each on 16 vCPUs (AMD EPYC).", "search for the precursor's reaction in the layer with the learned potential PET-MAD and D3(BJ), 6 runs (151 to 162 atoms): 2,064 to 3,598 s each on 16 vCPUs (AMD EPYC, Intel Xeon).", "r²SCAN+rVV10 relaxation of a molecule in the DFT code, with the learned potential PET-MAD choosing the steps, 2 runs (2 to 13 atoms): 14 to 85 s each on 8 vCPUs (AMD EPYC).", "r²SCAN+rVV10 single point of a molecule in the DFT code, with a search for lower electronic states, 2 runs (2 to 13 atoms): 18 to 46 s each on 8 vCPUs (AMD EPYC).", "r²SCAN+rVV10 relaxation, with the learned potential PET-MAD choosing the steps, 22 runs (138 to 162 atoms): 25 to 179 s each on 16 vCPUs (AMD EPYC, Intel Xeon).", "anneals by molecular dynamics, and relaxations with a learned potential, and not DFT, 7 runs (151 to 162 atoms): 82 to 172 s each on one shared H100.", "r²SCAN+rVV10 single point, with a search for lower electronic states, 18 runs (138 to 162 atoms): 81 to 202 s each on 16 vCPUs (AMD EPYC, Intel Xeon).", "r²SCAN+rVV10 held relaxation, with the learned potential PET-MAD choosing the steps, 2 runs (162 atoms): 74 to 75 s each on 16 vCPUs (AMD EPYC).", "r²SCAN+rVV10 search for a saddle in the DFT code, with the learned potential PET-MAD choosing the steps, 6 runs (151 to 162 atoms): 251 to 487 s each on 16 vCPUs (AMD EPYC, Intel Xeon).", "rev-vdW-DF2 single point, with a search for lower electronic states, 3 runs (138 to 162 atoms): 54 to 81 s each on 16 vCPUs (AMD EPYC).", "optB88-vdW single point, with a search for lower electronic states, 3 runs (138 to 162 atoms): 63 to 82 s each on 16 vCPUs (AMD EPYC, Intel Xeon).", "HSE06-D3(BJ) single point, with a search for lower electronic states, 2 runs (138 to 149 atoms): 13 to 17 s each on one H200.", "ωB97M-V single point, with a search for lower electronic states, 2 runs (138 to 149 atoms): 30 to 31 s each on one H200.", "rev-vdW-DF2 single point of a molecule in the DFT code, with a search for lower electronic states, 2 runs (2 to 13 atoms): 12 to 25 s each on 8 vCPUs (AMD EPYC).", "optB88-vdW single point of a molecule in the DFT code, with a search for lower electronic states, 2 runs (2 to 13 atoms): 10 to 25 s each on 8 vCPUs (AMD EPYC).", "HSE06-D3(BJ) single point of a molecule in the DFT code, with a search for lower electronic states (13 atoms): 9 s on one H200.", "ωB97M-V single point of a molecule in the DFT code, with a search for lower electronic states (13 atoms): 17 s on one H200.", "HSE06-D3(BJ) single point of a molecule in the DFT code, with a search for lower electronic states (2 atoms): 11 s on 8 vCPUs (AMD EPYC).", "ωB97M-V single point of a molecule in the DFT code, with a search for lower electronic states (2 atoms): 28 s on 8 vCPUs (AMD EPYC).", "rev-vdW-DF2 single points on 6 structures in the DFT code, with a search for lower electronic states (162 atoms): 381 s on 16 vCPUs (Intel Xeon).", "optB88-vdW single points on 6 structures in the DFT code, with a search for lower electronic states (162 atoms): 355 s on 16 vCPUs (Intel Xeon).", "HSE06-D3(BJ) single points on 6 structures in the DFT code, with a search for lower electronic states (162 atoms): 74 s on one H200.", "ωB97M-V single points on 6 structures in the DFT code, with a search for lower electronic states (162 atoms): 161 s on one H200.", "r²SCAN+rVV10 force constants by finite differences in the DFT code, 3 runs (149 to 162 atoms): 84 to 3,414 s each on 16 vCPUs (AMD EPYC, Intel Xeon).", "r²SCAN+rVV10 force constants by finite differences in the DFT code (13 atoms): 432 s on 8 vCPUs (AMD EPYC).", "rev-vdW-DF2 single points on 9 structures in the DFT code, with a search for lower electronic states (151 atoms): 482 s on 16 vCPUs (AMD EPYC).", "optB88-vdW single points on 9 structures in the DFT code, with a search for lower electronic states (151 atoms): 486 s on 16 vCPUs (AMD EPYC).", "HSE06-D3(BJ) single points on 9 structures in the DFT code, with a search for lower electronic states (151 atoms): 107 s on one H200.", "ωB97M-V single points on 9 structures in the DFT code, with a search for lower electronic states (151 atoms): 210 s on one H200.", "HSE06-D3(BJ) single point, with a search for lower electronic states (162 atoms): 180 s on 16 vCPUs (AMD EPYC).", "ωB97M-V single point, with a search for lower electronic states (162 atoms): 660 s on 16 vCPUs (AMD EPYC)."]}